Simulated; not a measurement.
{"formula": "NaInSe2", "space_group": "R-3m", "property": "relaxed structure and ground state", "method": {"name": "revPBE", "program": "dft", "in_general": "The crystal is relaxed with density functional theory in a plane-wave PAW code, using revPBE, a GGA functional, with spin. DFT starts from a learned potential's guess (PET-MAD or PET-OMat) where that lies near the starting structure, and from the starting structure too where the guess goes far. A few collinear magnetic orders are tried wherever a moment survives, and the relaxation keeps the starting symmetry unless such an order lowers it. All this is at 0 K, for perfectly ordered crystals, without zero-point energy, spin–orbit coupling, a Hubbard U or long-range dispersion forces."}, "structure": {"cell": {"a": 4.078, "c": 21.472}, "sites": [["Na", "3a", 0, 0, 0], ["In", "3b", 0, 0, 0.5], ["Se", "6c", 0, 0, 0.2393]], "relaxed_in": "revPBE", "starting_structure": "a measured one from the Crystallography Open Database", "before_relaxation": {"space_group": "R-3m", "cell": {"a": 3.972, "c": 20.89}, "sites": [["Na", "3a", 0, 0, 0], ["In", "3b", 0, 0, 0.5], ["Se", "6c", 0, 0, 0.24]]}}, "values": {"volume_Å3_per_atom": 25.77, "density_g_per_cm3": 4.76, "formation_energy_eV_per_atom": -0.764, "band_gap_eV": 0.98, "least_direct_gap_eV": 1.12, "magnetic_order": "none"}, "measured": ["Measured at an unlisted temperature: a = 3.972 Å and c = 20.890 Å (Hoppe et al., Zeitschrift für anorganische und allgemeine Chemie 309, 49, 1961; COD 1537426). The relaxed volume is 8.3% larger. In the measured cell, the relaxed fractional coordinates put every atom within 0.02 Å of its measured place."], "notes_on_the_results": {"notes": ["Relaxed NaInSe₂: space group R-3m, 4 atoms in the primitive cell, 25.77 Å³ per atom, 4.76 g/cm³", "Neighbours: Na has 6 Se at 3.10 Å [NaSe₆ octahedron, angles 82 to 98°]. In has 6 Se at 2.82 Å [InSe₆ octahedron]. Se has 3 In at 2.82 Å and 3 Na at 3.10 Å.", "Formation energy: −0.764 eV per atom, from bcc Na (space group Im-3m), tetragonal In (space group I4/mmm) and trigonal Se (space group P3_121).", "Magnetism: no moments survive from a start with parallel spins.", "Band gap (revPBE): 0.98 eV, indirect, from a point near k = (0, 0.14, 1) to Γ. The least direct gap is 1.12 eV, at Γ. Here k is in the reciprocal axes of the conventional cell."]}, "run_times": {"this_calculation": ["revPBE single point, 2 runs (4 atoms): 3 s (108 k-points, spin-polarised) and 4 s (400 k-points) on 4 vCPUs (Intel Xeon).", "revPBE relaxation, 2 runs (4 atoms): 6 s (196 k-points, 2 steps) and 7 s (108 k-points, 6 steps) on 4 vCPUs (Intel Xeon).", "revPBE single point with band energies, 2 runs (4 atoms, 256 k-points): 2 s (bands at 15 k-points) and 7 s (bands at 151 k-points) on 4 vCPUs (Intel Xeon).", "Together these used 1.9 vCPU-minutes."]}}